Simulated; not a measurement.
{"formula": "SrAu2SnGe", "space_group": "P4/nmm", "property": "Mössbauer parameters", "of": {"nucleus": "197Au"}, "method": {"name": "r²SCAN", "program": "dft", "known_error": "Those of linear gold(I) were 11 to 38% too small, and those of square-planar gold(III) up to 1.9 mm/s off, most of all where the measured one is near zero."}, "notes": ["Spin–orbit coupling is left out, which can move the gradients at and beside Au and Sn. In our tests it moved some heavy elements' by next to nothing, and Bi's in Bi₂Se₃ by over half.", "The line was fitted to shifts from −1.47 to +2.45 mm/s, so one outside that range may be further off."], "values": {"sites": {"Au1": {"isomer_shift_mm_per_s": null, "quadrupole_splitting_mm_per_s": -0.36, "Vzz_1e21_V_per_m2": -3.41, "asymmetry": 0, "Vzz_axis": "along c"}, "Au2": {"isomer_shift_mm_per_s": null, "quadrupole_splitting_mm_per_s": -0.97, "Vzz_1e21_V_per_m2": -9.19, "asymmetry": 0, "Vzz_axis": "along c (towards a neighbouring Ge)"}}}, "structure": {"origin_choice": 2, "cell": {"a": 4.569, "c": 11.101}, "sites": [["Sr", "2c", 0.25, 0.25, 0.2305], ["Au", "2a", 0.75, 0.25, 0], ["Au", "2c", 0.25, 0.25, 0.6528], ["Sn", "2b", 0.75, 0.25, 0.5], ["Ge", "2c", 0.25, 0.25, 0.8793]], "relaxed_in": "r²SCAN", "starting_structure": "a calculated one from the Open Quantum Materials Database"}, "ground_state": {"method": "r²SCAN", "program": "dft", "energy_above_hull_meV_per_atom": 0, "magnetic_order": "none"}, "notes_on_the_results": {"notes": ["The parameters are for atoms at rest. Velocities are for the γ ray of 77.3 keV. The splitting has the sign of eQVzz, for the ground level's tabulated quadrupole moment Q of +547 mb (Stone, IAEA, INDC(NDS)-0833, 2021). A site's number counts its element's sites in the structure's order.", "At Au1 the isomer shift comes out as +2.47 mm/s.", "At Au2 the isomer shift comes out as +3.72 mm/s.", "By Löwdin's projections in the DFT code, Au1's d orbitals hold 9.61 electrons, and dxy + dx²−y² − (dxz + dyz)/2 − dz² is +0.01, with z along the axis of Vzz; Au2's d orbitals hold 9.61 electrons, and dxy + dx²−y² − (dxz + dyz)/2 − dz² is +0.03, with z along the axis of Vzz. These counts move charge from anions to cations, so they compare only between sites with like neighbours, and to about 0.03 electron. A positive imbalance makes Vzz more positive, but uneven p orbitals, which aren't counted, often outweigh it.", "The isomer shift is against a source in Pt, from the density at the nucleus by a straight line that is fitted to the measured shifts of 12 sites. It misses those by nearly a fifth of their range, so the shift isn't given as a value."]}, "run_times": {"this_property": ["r²SCAN single point with electric field gradients (10 atoms, 1,620 k-points): 2.3 min on 4 vCPUs (Intel Xeon).", "r²SCAN single point with electric field gradients on a coarser k-mesh as a check (10 atoms, 784 k-points): 2.2 min on 4 vCPUs (Intel Xeon).", "r²SCAN single point (10 atoms, 384 k-points): 33 s on 4 vCPUs (AMD EPYC).", "Together these used 20 vCPU-minutes."]}}